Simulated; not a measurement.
{"formula": "SnGeO4", "space_group": "Cmmm", "property": "point defect", "of": {"defect": "interstitial O"}, "method": {"name": "r²SCAN supercell at one k-point, searched from several starting structures in PBEsol, corrected for its size, and set against HSE06's band edges", "program": "VASP 6.6.1, with our DFT code for the band edges and the permittivity, and pydefect 0.10.1 for the correction", "known_error": "This sort of defect wasn't checked systematically, but donors' levels deeper than 0.1 eV were 0.4 eV from measured ones on average, and anion vacancies' 0.6 eV; formation energies were 0.5 eV off for Schottky and Frenkel pairs, nearly all in halides, and a like calculation of neutral oxygen vacancies was 0.8 eV off."}, "notes": ["Charges from 0 to −2 were calculated, in a supercell of 78 atoms whose images lie 9.7 Å apart. There, at one mean-value k-point, away from Γ, VASP relaxed nine defect structures with PBEsol, and then, with r²SCAN, the best at each charge that the defect held. A relaxation stops, often at its first step in the second functional, once it is predicted to gain under 4 meV more in the first or 8 meV in the second, and that gain is counted. One that runs out of steps may have up to 50 meV left. The size correction (after Kumagai and Oba) uses a static permittivity of 11.7 to 13.8 by axis.", "Only its likeliest places were calculated, so a lower one may have been missed. Only the nearest neighbours are listed, so longer bonds may be left out. HSE06 often makes so wide a gap too narrow, by a few tenths of an eV or, in the widest, by over 2 eV, so levels may lie further from one edge or both than is given, and one just inside the true gap may be missed. The edges' error also passes into the formation energies of charged states, and of those with a shallow or localised carrier.", "The remaining notes are on the crystal's structure and ground state.", "The gap of an oxide of Zn, Cd, In or tetravalent Sn in r²SCAN is often half the real one."], "caution": "Some of these results are doubtful; see the notes after them.", "values": {"host_band_gap_eV": 2.97, "stable_charges": [0], "further_charges_may_be_stable": true, "transition_levels": [], "formation_energy_with_fermi_level_at_valence_band_top_eV": {"0": 3.38, "-1": 6.85, "-2": 10.06}, "formation_energy_with_fermi_level_in_mid_gap_eV": 3.38, "growth_for_these_energies": {"favours_the_defect": "most", "chemical_potentials_from_elements_at_0_K_eV": {"O": -1.1}, "in_equilibrium_with": ["the phases into which the crystal would decompose, in its place", "O₂ gas at 1000 K and 1 bar"]}, "opposite_growth": {"chemical_potentials_from_elements_at_0_K_eV": {"O": -2.73}, "in_equilibrium_with": ["the phases into which the crystal would decompose, in its place", "elemental Ge", "solid SnO₂ from the Materials Project"], "adds_to_formation_energy_eV": 1.63}}, "structure": {"cell": {"a": 6.428, "b": 6.545, "c": 3.043}, "sites": [["Sn", "2a", 0, 0, 0], ["Ge", "2c", 0.5, 0, 0.5], ["O", "4h", 0.2084, 0, 0.5], ["O", "4i", 0, 0.3166, 0]], "relaxed_in": "r²SCAN", "starting_structure": "a calculated one from the Open Quantum Materials Database"}, "ground_state": {"method": "r²SCAN", "program": "our DFT code", "energy_above_hull_meV_per_atom": 51, "magnetic_order": "none"}, "notes_on_the_results": {"notes": ["Aligned by the mean electrostatic potential, HSE06's valence-band top lies 0.91 eV below r²SCAN's, and its conduction-band bottom 0.23 eV above r²SCAN's, whose gap is 1.82 eV with the supercell's settings. These values leave out spin–orbit coupling, which hardly changes the ground state's gap. Unless it is said below, a deep level stays put while those edges move, so its depth changes by that edge's shift.", "The defect is neutral at every Fermi level, with no level in the gap. No negative state was found to be stable in the gap (though the crossing (0/−1) lies only 0.50 eV inside the conduction band).", "At a charge of 0, it has 1 O at 1.47 Å, and one O atom has moved 0.7 Å away from it.", "At a charge of −2 it or the atoms near it can rearrange, but the best such structure that was found misses being stable by 0.73 eV where it comes nearest: it has 1 Ge at 1.80 Å and 2 Sn at 2.06 to 2.19 Å, and one O atom has moved 0.8 Å away from it.", "These energies put the crystal 51 meV per atom above its competing phases of other formulas, so it is taken as level with them, which narrows the chemical potentials' range or fixes them. From its element at 0 K, whatever else that would form, it costs 1.10 eV less.", "No run was made at a positive charge, since the search stops where PBEsol shows no level of the defect's own for more holes, so such a state isn't ruled out.", "O₂ is taken as no richer than at 1000 K and 1 bar, and all else is at 0 K. No growth is in equilibrium with so unstable a crystal. Its own atoms' chemical potentials are on average 0.05 eV higher than those that are used, and one element's may be several times that, which would shift the formation energies, but not the levels."]}, "run_times": {"this_property": ["Our DFT code, r²SCAN single point (6 atoms, 128 k-points): 4 s on 4 vCPUs (Intel Xeon 6975P-C).", "Our DFT code, HSE06 single point (6 atoms, 128 k-points): 8 s on 16 vCPUs (Intel Xeon).", "Our DFT code, r²SCAN single point with band energies (6 atoms, 432 k-points, bands at 4 k-points): 6 s on 4 vCPUs (Intel Xeon 6975P-C).", "Our DFT code, r²SCAN DFPT Γ-point phonons, permittivity and Born charges with their ground state (6 atoms, 216 k-points, further k-points of its own for the field's response): 48 s on 4 vCPUs (Intel Xeon 6975P-C).", "pydefect, finite-size charge corrections, 6 runs: 2 to 4 s each on 4 vCPUs, summing to 16 s.", "Its runs, timed or not, include those on the perfect crystal, and any on an element, but not those behind its hull of competing phases."]}}